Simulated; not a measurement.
{"formula": "Na3NpO4(OH)2·6H2O", "space_group": "C2/c", "property": "dielectric response", "method": {"name": "r²SCAN perturbation theory for the field, on the structure from r²SCAN+rVV10, at 0 K", "program": "dft", "known_error": "In our tests against measurements, in r²SCAN, electronic permittivities under 5, in transition metals' compounds, were typically 10% off (4 crystals), but no tested crystal was molecular or hydrogen-bonded or had Pa or a heavier actinide."}, "notes": ["The indices and the reflectance, at normal incidence, hold well below the gap and above the vibrations, and the polarisability is by Clausius and Mossotti's relation. A single permittivity is a mean over directions, and the single index and the reflectance follow from the mean electronic permittivity. The principal indices are listed lowest first, and the birefringence is their spread.", "Tensors have x along a and y in the plane of a and b, and a Born tensor is that of the atom at its site's listed position, with a row for each direction of the field. An element's sites are numbered in the structure's order.", "The values leave out spin–orbit coupling.", "The remaining notes are on the crystal's structure and ground state.", "Where empty 5f levels set the gap, that in r²SCAN+rVV10 can be far narrower than a hybrid functional's, and we haven't tested it against measurement.", "With spin–orbit coupling a gap in r²SCAN+rVV10 is usually too narrow, so it needn't be nearer the real one than the gap without."], "values": {"static_permittivity": null, "electronic_permittivity": 2.57, "ionic_permittivity": null, "refractive_index": 1.6, "principal_refractive_indices": [1.561, 1.6, 1.651], "birefringence": 0.09, "reflectance_below_the_gap": 0.054, "electronic_polarisability_Å3_per_formula_unit": 22.4, "static_permittivity_tensor": null, "electronic_permittivity_tensor": [[2.44, 0, -0.04], [0, 2.56, 0], [-0.04, 0, 2.72]], "born_charges_e": [{"site": "Na1", "mean": 1.03, "tensor": [[1.07, 0, 0.16], [0, 0.88, 0], [0.3, 0, 1.13]]}, {"site": "Na2", "mean": 1.13, "tensor": [[1.09, -0.07, 0], [0, 1.27, -0.11], [-0.02, 0.01, 1.02]]}, {"site": "Np", "mean": 4.48, "tensor": [[3.73, 0.48, 0.1], [0.37, 4.56, 0.01], [-0.06, -0.39, 5.17]]}, {"site": "O1", "mean": -1.09, "tensor": [[-1.1, -0.1, 0.06], [-0.32, -1.04, 0.23], [0.05, 0.39, -1.12]]}, {"site": "O2", "mean": -1.46, "tensor": [[-1.85, 0.52, 0.11], [0.57, -1.3, -0.19], [0.03, -0.18, -1.24]]}, {"site": "O3", "mean": -1.09, "tensor": [[-0.76, 0.13, 0.18], [0, -1.09, -0.38], [0.09, -0.27, -1.43]]}, {"site": "O4", "mean": -1.59, "tensor": [[-0.74, -0.01, -0.16], [-0.05, -0.87, -0.24], [-0.19, -0.21, -3.17]]}, {"site": "O5", "mean": -1.23, "tensor": [[-1.09, -0.11, -0.02], [-0.01, -1.37, 0.3], [0.06, 0.36, -1.23]]}, {"site": "O6", "mean": -1.5, "tensor": [[-1.24, -0.81, 0.21], [-0.81, -2.34, 0.45], [0.27, 0.55, -0.91]]}, {"site": "H1", "mean": 0.44, "tensor": [[0.69, 0.05, 0.12], [-0.07, 0.2, -0.02], [0.15, -0.01, 0.44]]}, {"site": "H2", "mean": 0.6, "tensor": [[0.36, 0.04, 0.1], [0.02, 0.75, 0.31], [0.17, 0.6, 0.7]]}, {"site": "H3", "mean": 0.58, "tensor": [[0.85, 0.15, -0.27], [0.42, 0.35, -0.19], [-0.3, -0.07, 0.55]]}, {"site": "H4", "mean": 0.6, "tensor": [[0.38, -0.1, -0.37], [-0.15, 0.34, 0.21], [-0.29, 0.09, 1.09]]}, {"site": "H5", "mean": 0.64, "tensor": [[0.32, 0.15, 0], [-0.11, 1.25, -0.3], [0.09, -0.35, 0.35]]}, {"site": "H6", "mean": 0.63, "tensor": [[0.43, 0.05, -0.12], [0.08, 0.4, -0.24], [-0.38, -0.35, 1.07]]}, {"site": "H7", "mean": 0.57, "tensor": [[0.24, -0.03, 0.02], [0.2, 0.75, 0.52], [0.17, 0.38, 0.73]]}], "infrared_active_frequencies_cm-1": null, "permittivity_that_each_adds": null, "other_optical_frequencies_cm-1": null, "highest_polar_longitudinal_frequency_cm-1": null}, "structure": {"cell": {"a": 12.942, "b": 8.737, "c": 10.919, "beta": 118.07}, "sites": [["Na", "4e", 0, 0.5818, 0.25], ["Na", "8f", 0.1286, 0.1599, 0.3843], ["Np", "4c", 0.25, 0.25, 0], ["O", "8f", 0.0622, 0.0438, 0.1682], ["O", "8f", 0.0962, 0.3795, 0.0048], ["O", "8f", 0.1329, 0.391, 0.272], ["O", "8f", 0.1551, 0.233, 0.8036], ["O", "8f", 0.1562, 0.3267, 0.5623], ["O", "8f", 0.1936, 0.0597, 0.0246], ["H", "8f", 0.0233, 0.333, 0.9903], ["H", "8f", 0.0832, 0.0598, 0.7065], ["H", "8f", 0.0996, 0.0546, 0.1092], ["H", "8f", 0.1349, 0.3827, 0.1833], ["H", "8f", 0.1311, 0.4354, 0.5436], ["H", "8f", 0.1672, 0.3019, 0.6552], ["H", "8f", 0.2035, 0.4463, 0.3361]], "relaxed_in": "r²SCAN+rVV10", "starting_structure": "a calculated one from the Materials Project"}, "ground_state": {"method": "r²SCAN+rVV10", "program": "dft", "energy_above_hull_meV_per_atom": 2, "magnetic_order": "none"}, "notes_on_the_results": {"notes": ["Light that passes straight through the layers has indices of 1.600 and 1.602, which differ by 0.002.", "The run for the vibrations at Γ was stopped at our time limit, so neither they nor the static permittivity are given.", "The structure's stability wasn't calculated.", "The structure's symmetry forbids piezoelectricity."]}, "run_times": {"this_property": ["r²SCAN+rVV10 finite-difference Γ-point phonons with their ground state, unfinished (60 atoms, 32 k-points): 5.0 h on 16 vCPUs (AMD EPYC).", "r²SCAN DFPT permittivity and Born charges with their ground state (60 atoms, 32 k-points, 32-point k-mesh for the field's response in a reduced basis): 7.5 min on 16 vCPUs (AMD EPYC).", "Together these used 82 vCPU-hours."]}}